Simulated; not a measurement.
{"formula": "Tl4MnBr6", "space_group": "P4/mnc", "property": "altermagnetism and spin splitting", "method": {"name": "r²SCAN+U+rVV10 (U = 1.7 eV on Mn)", "program": "dft", "known_error": "Its classing of a given order agreed with a second analysis for all 137 antiferromagnets in our tests, and r²SCAN overstated the largest splitting by 40% in the one metal that we set against photoemission (Yang et al., arXiv:2405.12575)."}, "notes": ["These values belong to the calculated collinear order, which may well not be the real one, and another order would have others.", "In the calculated order, spins are opposed in all of the Mn–Mn pairs at 7.61 Å and in none at 8.55 Å. The real crystal's pattern can be another.", "The remaining notes are on the crystal's structure and ground state.", "In our tests on five chlorides and bromides, the gap in r²SCAN with a U was up to 1.5 eV too narrow.", "With spin–orbit coupling a gap in r²SCAN+U+rVV10 is usually too narrow, so it needn't be nearer the real one than the gap without.", "r²SCAN+U+rVV10 can choose the wrong magnetic order, or give one to a crystal that really has none."], "caution": "Some of these results are doubtful; see the notes after them.", "values": {"is_altermagnet": true, "largest_spin_moment_within_a_sphere_μB": 4.53, "wave_type": "g", "mean_splitting_in_the_top_1_eV_of_filled_states_eV": 0.009, "mean_splitting_in_the_bottom_1_eV_of_empty_states_eV": 0.011, "largest_splitting_in_those_filled_states_eV": 0.086, "is_clearly_below_other_sorts_of_order": false, "best_other_order_less_best_altermagnet_meV_per_magnetic_atom": 0.1}, "structure": {"cell": {"a": 8.547, "c": 9.262}, "sites": [["Tl", "8g", 0.1458, 0.6458, 0.25], ["Mn", "2a", 0, 0, 0], ["Br", "4e", 0, 0, 0.2842], ["Br", "8h", 0.1377, 0.2951, 0]], "relaxed_in": "r²SCAN+U+rVV10 (U = 1.7 eV on Mn)", "starting_structure": "a calculated one from the Alexandria database"}, "ground_state": {"method": "r²SCAN+U+rVV10", "program": "dft", "energy_above_hull_meV_per_atom": 2, "magnetic_order": "antiferromagnetic"}, "notes_on_the_results": {"notes": ["It is an altermagnet, of g-wave type. No translation or inversion takes one spin's atoms to the other's, but a twofold rotation does. So the two spins' bands are split, with a sign that changes across four surfaces through Γ. Of the orders that were searched, the best that isn't an altermagnet lies within 0.5 meV per Mn of it, which is too close to rank. That compares the best order of each sort on the structure and k-points of the search's rougher runs, and so leaves out what each gains by relaxing. An order that alternates from cell to cell is no altermagnet. For each of the 5 distinct ways to double the cell, the one that is most like this order was also run, with no atom moved from this order's own relaxed structure. The lowest of those, which alternates across the (111) planes, lies within 0.5 meV per Mn of it, which is too close to rank. The energy that is given for the best other order counts the lowest of the doubled cells too.", "The splittings leave out spin–orbit coupling, and are between each band and the same band of the other spin at its k-point. A mean splitting is over a mesh of 251 k-points that is skewed to keep off the planes where symmetry allows no splitting. The largest splitting found in the top 1 eV of the filled states is 0.086 eV, between −0.55 and −0.46 eV from the valence top, at a point near k = (0.43, 0.18, 0.33). Bands are paired in order of energy, which understates a splitting where they cross. Here k is in the reciprocal axes of the conventional cell.", "The remaining notes are on the crystal's structure and ground state.", "The spins lie 7.6 Å or more apart and hardly couple, so they would be paramagnetic at all but the lowest temperatures."]}, "run_times": {"this_property": ["r²SCAN+U+rVV10 single point with band energies (22 atoms, 54 k-points, bands at 125 k-points, spin-polarised): 72 s on 16 vCPUs (Intel Xeon).", "r²SCAN+U+rVV10 single point, 6 runs (spin-polarised): from 11 s to 33 s (both of those: 44 atoms, 16 k-points) on 16 vCPUs, summing to 2.2 min.", "Together these used 55 vCPU-minutes."]}}